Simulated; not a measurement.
{"formula": "RbAgH2Cl4", "space_group": "I222", "property": "electric field gradients and quadrupole couplings", "method": {"name": "r²SCAN+rVV10", "program": "dft", "known_error": "In our tests on 74 crystals, 83 quadrupole couplings of various elements lay typically 10% from the measured ones, and within 25% four times in five, though small ones can be far off."}, "notes": ["The gradients are for atoms at rest. Vzz is the tensor's principal value of largest size. A coupling is the size of eQVzz/h, for the isotope's tabulated quadrupole moment Q (Stone, IAEA, INDC(NDS)-0833, 2021).", "Our tests had no ²H.", "The remaining notes are on the crystal's structure and ground state.", "r²SCAN+rVV10 puts Cu's and Ag's filled d levels too high, so such a compound's gap is typically 1 to 2 eV too narrow, and can close."], "values": {"sites": {"Rb": {"Vzz_1e21_V_per_m2": 2.98, "asymmetry": 0.24, "isotope": "87Rb", "quadrupole_coupling_size_MHz": 9.6, "highest_NQR_line_MHz": 4.85}, "Ag": {"Vzz_1e21_V_per_m2": 7.99, "asymmetry": 0.49}, "H": {"Vzz_1e21_V_per_m2": 0.53, "asymmetry": 0.0, "isotope": "2H", "quadrupole_coupling_size_MHz": 0.037, "highest_NQR_line_MHz": 0.028}, "Cl": {"Vzz_1e21_V_per_m2": 11.5, "asymmetry": 0.59, "Vzz_axis": "towards a neighbouring H", "isotope": "35Cl", "quadrupole_coupling_size_MHz": 22.8, "highest_NQR_line_MHz": 12.0}}}, "structure": {"cell": {"a": 5.975, "b": 7.482, "c": 8.161}, "sites": [["Rb", "2a", 0, 0, 0], ["Ag", "2c", 0, 0, 0.5], ["H", "4j", 0, 0.5, 0.184], ["Cl", "8k", 0.1941, 0.3611, 0.8093]], "relaxed_in": "r²SCAN+rVV10", "starting_structure": "a calculated one from the Alexandria database"}, "ground_state": {"method": "r²SCAN+rVV10", "program": "dft", "energy_above_hull_meV_per_atom": 32, "magnetic_order": "none"}, "notes_on_the_results": {"notes": ["By Löwdin's projections, Cl's p orbital along the axis of Vzz holds 1.65 electrons, and the two across it 1.93 each on average. These counts move charge from anions to cations, so they compare only between sites with like neighbours, and to about 0.03 electron. In our tests such counts followed large changes of a gradient, but not always those of about 10%."]}, "run_times": {"this_property": ["r²SCAN+rVV10 single point with electric field gradients (8 atoms, 256 k-points): 14 s on 4 vCPUs (Intel Xeon).", "r²SCAN+rVV10 single point (8 atoms, 256 k-points): 21 s on 4 vCPUs (Intel Xeon).", "Together these used 2.3 vCPU-minutes."]}}